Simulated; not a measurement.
{"material": "amorphous Hf₂Lu₂O₇ on 4H-SiC", "family": "amorphous insulators on GaN and silicon carbide", "design": {"channel": "4H-SiC", "host": "Hf", "guest": "Lu", "share": 0.5, "nitrogen": 0}, "what": "one cell of amorphous Hf₂Lu₂O₇", "formula": "Hf18Lu18O63", "method": "Quenched from the melt with the learned potential PET-MAD, which also gave the vibrations, and relaxed with its cell in r²SCAN (our DFT code). The gap with vibrations is from one snapshot, so its difference from the gap at rest is noisy. A gap is at Γ. It passes over one filled level for every 20 anions, and up to as many empty ones that are spread over fewer than ten atoms. The optical permittivity is from r²SCAN in VASP.", "check_against_measurements": {"summary": "Barriers for holes were compared with 18 photoemission values from three groups, mostly of simple oxides on GaN. A change of insulator within one group's values was 0.63 eV off, against 1.03 eV for predicting no change, but among the metal oxides alone it was hardly better than predicting no change. Barriers for electrons failed the same check (1.6 eV off, no better than no change), and oxynitrides, the interface's own dipole and the other properties are unchecked.", "properties": {"barrier for holes": {"bar": "missed, with an error in a change of 0.63 eV, where 0.5 was allowed and predicting no change gives 1.03", "least_change_taken_as_resolved": "0.65 eV"}}, "failed": {"barrier for electrons": "an error in a change of 1.63 eV, against a bar of 0.50 and 1.60 for predicting no change"}}, "known_limit": "Against 12 measured cases on GaN and SiC, ten of this method's conduction edges were within about 0.8 eV, as often high as low. MgO's was about 3 eV too low, and that of an oxide of Al and Ti 1.5 eV too high. So a change in the barrier for electrons between insulators was no better than predicting none.", "caveats": ["By our own rule, a cell is partly crystallised if its cations' strongest Bragg peak is over half a perfect crystal's. Glassy ones have 0.15 to 0.4 of it, and some lie between.", "The hybrid's gaps of these glasses can miss those of real films by about 2 eV either way. Silica's is 9.9 eV against a measured 8.9 (Afanas'ev and Stesmans, 2000), and MgO's barriers on GaN are 2.3 eV for holes and 0.1 for electrons, against a measured 1.2 and 2.8 (Supardan and colleagues, 2019)."], "quench_ps": 13.8, "partly_crystallised": false, "density_g_cm3": 9.266, "optical_permittivity_zz": 3.896, "gap_ev": {"r2scan": 4.346, "hse06": 5.469, "dielectric_dependent_pbe0": 6.276, "dielectric_dependent_pbe0_with_vibrations": 5.942}, "cations": {"Hf": {"anions_around": 6.278, "median_bond_angstrom": 2.11}, "Lu": {"anions_around": 6.667, "median_bond_angstrom": 2.262}}, "largest_force_left_ev_angstrom": 0.018, "structure_from_learned_potential": {"lattice_angstrom": [[10.974, 0.0, 0.0], [0.0, 10.974, 0.0], [0.0, 0.0, 10.974]], "sites_fractional": [["Hf", 0.0862, 0.0596, 0.4045], ["O", 0.9617, 0.9299, 0.4477], ["O", 0.5285, 0.2956, 0.6908], ["Lu", 0.3061, 0.9137, 0.8835], ["Hf", 0.9253, 0.5566, 0.5237], ["Lu", 0.0901, 0.124, 0.76], ["Lu", 0.0754, 0.3871, 0.0795], ["Hf", 0.2622, 0.5918, 0.5806], ["O", 0.9289, 0.2432, 0.1024], ["O", 0.8372, 0.5133, 0.697], ["O", 0.4518, 0.0797, 0.8902], ["Lu", 0.5451, 0.0867, 0.4457], ["O", 0.2147, 0.4632, 0.2121], ["O", 0.1684, 0.0566, 0.926], ["O", 0.6839, 0.2595, 0.4281], ["Lu", 0.049, 0.0846, 0.0731], ["Lu", 0.4043, 0.6027, 0.2483], ["O", 0.1476, 0.4753, 0.9254], ["Hf", 0.7906, 0.7017, 0.7628], ["Lu", 0.5345, 0.3839, 0.0678], ["O", 0.7, 0.8094, 0.8877], ["O", 0.7109, 0.0498, 0.5969], ["O", 0.9027, 0.7245, 0.6044], ["O", 0.7705, 0.264, 0.7287], ["Lu", 0.8711, 0.9483, 0.2712], ["Hf", 0.1077, 0.3266, 0.5273], ["O", 0.0817, 0.5779, 0.6688], ["O", 0.1878, 0.2315, 0.0999], ["Lu", 0.5426, 0.0643, 0.0779], ["Hf", 0.7592, 0.6082, 0.2954], ["Hf", 0.8188, 0.9461, 0.9237], ["O", 0.7681, 0.4537, 0.1808], ["O", 0.5727, 0.5128, 0.6225], ["O", 0.9168, 0.1357, 0.336], ["Hf", 0.5901, 0.8554, 0.2862], ["Hf", 0.5399, 0.6765, 0.5332], ["O", 0.7004, 0.0008, 0.3522], ["Hf", 0.3291, 0.8974, 0.5689], ["O", 0.6529, 0.3453, 0.9173], ["O", 0.7283, 0.6739, 0.1148], ["Hf", 0.0143, 0.4759, 0.803], ["O", 0.4297, 0.2246, 0.1138], ["O", 0.0526, 0.3229, 0.7164], ["O", 0.103, 0.9875, 0.2331], ["O", 0.3305, 0.5384, 0.7484], ["Lu", 0.7963, 0.2689, 0.2586], ["Lu", 0.8308, 0.2026, 0.5507], ["O", 0.6436, 0.8989, 0.1031], ["O", 0.7502, 0.529, 0.4565], ["O", 0.0359, 0.1469, 0.5678], ["O", 0.4351, 0.77, 0.9069], ["O", 0.9302, 0.6434, 0.8831], ["Lu", 0.3205, 0.2887, 0.2669], ["O", 0.6939, 0.5756, 0.8778], ["O", 0.2564, 0.9797, 0.4226], ["Lu", 0.2999, 0.9104, 0.2344], ["Hf", 0.1037, 0.5964, 0.2789], ["O", 0.4923, 0.8513, 0.4477], ["O", 0.9014, 0.875, 0.7764], ["O", 0.4295, 0.2392, 0.4202], ["O", 0.399, 0.7319, 0.6306], ["O", 0.6856, 0.2097, 0.1128], ["O", 0.3879, 0.3608, 0.9263], ["O", 0.9921, 0.5604, 0.1309], ["O", 0.5802, 0.6567, 0.3379], ["O", 0.2305, 0.7185, 0.2541], ["Lu", 0.7919, 0.8826, 0.529], ["O", 0.1877, 0.7578, 0.5516], ["Hf", 0.364, 0.3563, 0.7413], ["Hf", 0.6773, 0.4222, 0.75], ["O", 0.9367, 0.6341, 0.3538], ["Hf", 0.5729, 0.7387, 0.016], ["O", 0.469, 0.5743, 0.0544], ["Hf", 0.3131, 0.1814, 0.9688], ["O", 0.9001, 0.4021, 0.9378], ["O", 0.1893, 0.7562, 0.8707], ["O", 0.931, 0.1108, 0.8921], ["Lu", 0.3072, 0.6095, 0.9206], ["O", 0.6957, 0.0791, 0.9093], ["O", 0.9325, 0.3692, 0.4924], ["Lu", 0.5376, 0.3912, 0.4513], ["O", 0.4569, 0.7804, 0.173], ["O", 0.1178, 0.5161, 0.4488], ["O", 0.6708, 0.7597, 0.6301], ["O", 0.2026, 0.9513, 0.7015], ["O", 0.4523, 0.0261, 0.62], ["O", 0.261, 0.2162, 0.7858], ["O", 0.1606, 0.2353, 0.3788], ["Hf", 0.7994, 0.2354, 0.9571], ["O", 0.3937, 0.5669, 0.4513], ["O", 0.9064, 0.944, 0.0792], ["Hf", 0.8351, 0.561, 0.0206], ["O", 0.2716, 0.3894, 0.5823], ["O", 0.7654, 0.7926, 0.3413], ["Lu", 0.5833, 0.1121, 0.7428], ["O", 0.4788, 0.0105, 0.2684], ["O", 0.3358, 0.9955, 0.0665], ["Lu", 0.0754, 0.7855, 0.7124], ["O", 0.4799, 0.4199, 0.2608]]}, "structure_after_r2scan": {"lattice_angstrom": [[10.835, -0.254, -0.219], [-0.254, 11.238, -0.13], [-0.219, -0.13, 10.859]], "sites_fractional": [["Hf", 0.0839, 0.052, 0.3917], ["O", 0.9616, 0.9226, 0.4276], ["O", 0.5204, 0.3012, 0.7011], ["Lu", 0.3052, 0.913, 0.8898], ["Hf", 0.9208, 0.5455, 0.5163], ["Lu", 0.0889, 0.108, 0.7563], ["Lu", 0.085, 0.395, 0.0691], ["Hf", 0.2572, 0.5879, 0.5837], ["O", 0.9344, 0.2604, 0.1069], ["O", 0.8301, 0.4802, 0.6791], ["O", 0.4482, 0.0825, 0.8885], ["Lu", 0.547, 0.1, 0.4472], ["O", 0.2176, 0.4707, 0.2164], ["O", 0.1661, 0.0532, 0.9314], ["O", 0.6919, 0.2516, 0.4462], ["Lu", 0.0456, 0.0972, 0.0841], ["Lu", 0.397, 0.6039, 0.2478], ["O", 0.1592, 0.4752, 0.9115], ["Hf", 0.7848, 0.7088, 0.7617], ["Lu", 0.5451, 0.3846, 0.0836], ["O", 0.7106, 0.8174, 0.8918], ["O", 0.7418, 0.0573, 0.6341], ["O", 0.8957, 0.7067, 0.6035], ["O", 0.7469, 0.2651, 0.7653], ["Lu", 0.8477, 0.9382, 0.2501], ["Hf", 0.1006, 0.3186, 0.5133], ["O", 0.0793, 0.575, 0.6658], ["O", 0.193, 0.2412, 0.0966], ["Lu", 0.5461, 0.0627, 0.088], ["Hf", 0.7516, 0.6106, 0.2907], ["Hf", 0.8269, 0.9635, 0.9002], ["O", 0.7572, 0.4535, 0.1797], ["O", 0.5759, 0.5175, 0.6142], ["O", 0.9257, 0.1147, 0.2882], ["Hf", 0.5838, 0.8522, 0.3054], ["Hf", 0.5275, 0.6784, 0.5387], ["O", 0.7006, 0.9893, 0.3876], ["Hf", 0.3263, 0.8918, 0.5676], ["O", 0.6871, 0.3923, 0.9473], ["O", 0.7365, 0.6689, 0.106], ["Hf", 0.0099, 0.4726, 0.7959], ["O", 0.4361, 0.221, 0.1237], ["O", 0.0178, 0.3199, 0.6933], ["O", 0.1228, 0.9889, 0.2202], ["O", 0.3448, 0.5363, 0.7503], ["Lu", 0.819, 0.2755, 0.2751], ["Lu", 0.8372, 0.225, 0.5952], ["O", 0.6547, 0.9023, 0.131], ["O", 0.7465, 0.5074, 0.4376], ["O", 0.0314, 0.1406, 0.5572], ["O", 0.4423, 0.7804, 0.912], ["O", 0.921, 0.628, 0.87], ["Lu", 0.3205, 0.2946, 0.2671], ["O", 0.6807, 0.5884, 0.8571], ["O", 0.2513, 0.9775, 0.4273], ["Lu", 0.3008, 0.9081, 0.2389], ["Hf", 0.0987, 0.5962, 0.2783], ["O", 0.4578, 0.8309, 0.4398], ["O", 0.9087, 0.8817, 0.7568], ["O", 0.4359, 0.2478, 0.4194], ["O", 0.3949, 0.7324, 0.6424], ["O", 0.6877, 0.2174, 0.1208], ["O", 0.4033, 0.3509, 0.931], ["O", 0.989, 0.5524, 0.1268], ["O", 0.5766, 0.6549, 0.3476], ["O", 0.226, 0.7189, 0.2496], ["Lu", 0.8052, 0.8964, 0.5385], ["O", 0.1842, 0.7502, 0.5461], ["Hf", 0.3565, 0.3576, 0.7478], ["Hf", 0.6675, 0.4302, 0.754], ["O", 0.932, 0.6315, 0.3531], ["Hf", 0.5796, 0.7459, 0.0256], ["O", 0.4757, 0.5784, 0.054], ["Hf", 0.3159, 0.1798, 0.9719], ["O", 0.9169, 0.3977, 0.9346], ["O", 0.1915, 0.7509, 0.8661], ["O", 0.9331, 0.1269, 0.887], ["Lu", 0.3151, 0.6171, 0.9175], ["O", 0.693, 0.0803, 0.9219], ["O", 0.9266, 0.3531, 0.4531], ["Lu", 0.5601, 0.3978, 0.4464], ["O", 0.4586, 0.7787, 0.1737], ["O", 0.1087, 0.5093, 0.4463], ["O", 0.6703, 0.7709, 0.6224], ["O", 0.2033, 0.9467, 0.7032], ["O", 0.4632, 0.0234, 0.6121], ["O", 0.2436, 0.2228, 0.7915], ["O", 0.1616, 0.2291, 0.3713], ["Hf", 0.7992, 0.2429, 0.9645], ["O", 0.3792, 0.5686, 0.4515], ["O", 0.9069, 0.949, 0.0605], ["Hf", 0.8188, 0.5393, 0.0118], ["O", 0.258, 0.3896, 0.5882], ["O", 0.761, 0.7888, 0.3408], ["Lu", 0.5835, 0.1182, 0.749], ["O", 0.4845, 0.0095, 0.2786], ["O", 0.3463, 0.9921, 0.0704], ["Lu", 0.0747, 0.7767, 0.7061], ["O", 0.4802, 0.4289, 0.2636]]}, "run_times": ["r²SCAN and HSE06 on the channel's crystal in our DFT code (8 atoms): 8 s on 16 vCPUs (Intel Xeon).", "melt, quench and vibrations of the glass with PET-MAD, 6 runs (99 atoms): 1,200 to 2,535 s each on 4 vCPUs (AMD EPYC, Intel Xeon).", "r²SCAN relaxation of the glass in our DFT code, 6 runs (99 atoms): 207 to 644 s each on 16 vCPUs (AMD EPYC, Intel Xeon).", "levels of the glass in our DFT code, once with HSE06 and twice with dielectric-dependent PBE0, 6 runs (99 atoms): 538 to 1,775 s each on 16 vCPUs (AMD EPYC, Intel Xeon).", "melt and quench of the insulator on the channel with PET-MAD, 10 runs (268 atoms): 843 to 1,823 s each on 16 vCPUs (AMD EPYC, Intel Xeon).", "r²SCAN relaxation of the stack in our DFT code, 10 runs (364 atoms): 290 to 634 s each on 16 vCPUs (Intel Xeon)."]}